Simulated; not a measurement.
{"material": "amorphous Si₆₅La₃₀B₅ oxide", "nominal_atomic_percent": {"B": 1.77, "La": 10.62, "O": 64.6, "Si": 23.01}, "how_its_cells_were_made": "The learned potential PET-MAD-S 1.6 cooled 6 melts of about 98 atoms (starting temperature 4000 to 4400 K) at 110 to 120 K/ps, with its pressure corrected to DFT's, to 45% of their starting temperature, and then to 300 K in a few ps. VASP, in r²SCAN+rVV10 without spin, then relaxed each glass's atoms and volume at 0 K. Springs kept the hot anions from pairing. So fast a quench leaves more disorder than a real glass has, and the composition may really crystallise or unmix.", "cell": "Number 5 of 6. One cell's values scatter about the glass's.", "atoms_in_the_cell": {"B": 1, "La": 11, "O": 64, "Si": 23}, "structure": {"method": "A learned potential's quench, last relaxed in r²SCAN+rVV10 by our DFT code.", "cubic_cell_side_angstrom": 11.17, "positions_angstrom": {"B": [[10.4, 1.22, 10.13]], "La": [[6.83, 10.1, 5.98], [8.31, 6.1, 0.48], [11.1, 2.73, 1.51], [0.2, 6.41, 2.89], [10.39, 5.09, 6.9], [8.99, 9.42, 9.24], [1.6, 7.45, 9.26], [5.19, 3.21, 1.79], [3.96, 1.34, 6.13], [8.76, 10.99, 2.41], [9.97, 1.23, 6.83]], "O": [[6.15, 1.81, 6.09], [2.72, 8.9, 8.0], [4.52, 8.36, 6.03], [5.95, 5.68, 8.53], [7.84, 3.38, 4.48], [2.53, 9.88, 5.15], [0.19, 8.88, 1.89], [9.12, 9.31, 0.51], [3.26, 4.98, 5.78], [1.75, 4.21, 10.18], [5.28, 7.05, 1.45], [8.96, 3.99, 10.94], [9.27, 7.25, 5.3], [6.61, 10.29, 2.39], [0.71, 5.45, 4.99], [2.43, 7.28, 4.83], [5.85, 4.97, 5.91], [2.35, 2.83, 1.32], [0.25, 3.24, 8.04], [3.59, 0.49, 10.52], [4.72, 5.62, 3.62], [8.39, 9.32, 4.12], [6.79, 5.14, 2.06], [5.12, 1.54, 8.63], [10.19, 7.53, 7.79], [4.72, 0.73, 1.73], [4.41, 9.54, 0.75], [7.07, 7.2, 7.09], [0.34, 10.55, 3.86], [3.61, 5.13, 0.94], [0.07, 0.31, 1.49], [2.75, 7.63, 1.46], [8.17, 4.72, 7.21], [4.13, 8.68, 3.39], [6.13, 0.04, 10.58], [1.52, 6.2, 7.29], [0.2, 8.78, 5.74], [0.4, 1.96, 10.28], [7.31, 11.01, 8.22], [9.12, 9.67, 6.79], [10.49, 6.95, 0.36], [4.46, 3.14, 4.4], [8.23, 0.76, 5.16], [7.17, 2.36, 0.95], [10.19, 3.14, 5.47], [2.65, 2.22, 8.76], [7.46, 7.54, 9.8], [1.02, 5.0, 1.33], [9.66, 1.92, 3.15], [3.66, 6.99, 10.27], [4.67, 10.59, 7.17], [9.11, 7.13, 2.64], [7.54, 2.11, 9.49], [2.39, 10.21, 2.21], [6.81, 7.21, 3.83], [0.11, 9.05, 10.27], [10.01, 4.43, 3.07], [4.94, 11.05, 4.43], [5.33, 8.48, 8.53], [6.52, 1.55, 3.36], [9.44, 1.44, 11.14], [0.77, 0.25, 6.29], [10.14, 0.44, 9.09], [4.47, 2.99, 10.74]], "Si": [[3.89, 6.72, 0.63], [6.81, 5.5, 7.09], [9.95, 8.33, 6.4], [7.14, 1.96, 4.84], [1.25, 2.95, 9.24], [2.0, 6.0, 5.78], [2.26, 4.25, 0.6], [9.43, 3.27, 4.04], [3.44, 8.56, 4.84], [4.6, 4.64, 4.94], [8.38, 7.73, 3.93], [4.2, 9.1, 7.53], [10.57, 8.57, 0.46], [6.52, 0.86, 9.18], [3.94, 1.9, 9.74], [3.45, 9.02, 1.95], [6.38, 7.26, 8.63], [5.94, 6.3, 2.79], [8.18, 2.57, 10.92], [4.76, 11.05, 0.3], [5.64, 0.2, 3.03], [0.94, 10.17, 5.34], [0.79, 10.36, 2.32]]}}, "density": {"method": "The volume that VASP's r²SCAN+rVV10 gave after the learned potential's quench.", "known_error": "It was 4% from the measured density (root mean square) in 45 oxide glasses and dense films.", "g_per_cm3": 3.82}, "thermal_conductivity": {"method": "Calculated by the harmonic theory of Allen and Feldman, in r²SCAN+rVV10 without spin, by our plane-wave PAW DFT code. That relaxed the cell's atoms again at its volume, to 0.003 eV/Å, and found its force constants by perturbation theory, at 500 eV and Γ. They were interpolated to 4×4×4 wavevectors, with the long-ranged forces of the Born charges. A mode's diffusivity sums its couplings to the others by the heat flux, and we gave that sum's delta function a Gaussian's standard deviation of 1.3 meV, which is four spacings of the lower half of the modes. The modes have Bose–Einstein statistics, and the structure is frozen at every temperature. Anharmonicity, the long free paths of sound waves, any electrons' heat and a film's interfaces are left out.", "known_error": "It usually reads low, and it failed its check on films. For about 55 bulk oxide glasses at room temperature, it gave a median 0.8 of the measured value, and 0.65 to 1.1 for eight in ten. About a quarter of those were measured as diffusivities, which we multiplied by our own heat capacities. For 19 oxide and nitride films the median was 0.8 too, but that range was 0.5 to 1.6, and it predicted the changes between one laboratory's films no better than assuming none. In–Zn and In–Ga–Zn oxides read 0.45 to 0.75, and no oxide of Hf or Zr could be checked. Other temperatures are nearly unchecked, and the cold values can be much lower still, as Si₃N₄'s was at 100 K.", "at_300_k_w_per_m_k": 0.586, "along_x_y_and_z_at_300_k_w_per_m_k": [0.645, 0.563, 0.551], "by_temperature_w_per_m_k": {"100 K": 0.317, "150 K": 0.419, "200 K": 0.492, "250 K": 0.545, "300 K": 0.586, "400 K": 0.645, "500 K": 0.682, "600 K": 0.706}}, "dielectric_response": {"method": "Perturbation theory in r²SCAN+rVV10 by our DFT code, on a shifted 2×2×2 mesh, with the ions' part from the harmonic modes at Γ. One soft mode can dominate that part in a cell.", "known_error": "These weren't themselves checked against measurements. In 356 oxide cells both constants were a median 2% above those of a method in VASP, whose static constant erred by about 25% against measured oxides. That one was 1.6 to 1.8 times too high for five of nine films with much La or Zr, and only 0.4 to 0.6 of the four highest measured constants, those of Nb₂O₅, SrTa₂O₆, LaLuO₃ and a bismuth borate.", "electronic_dielectric_constant": 2.88, "static_dielectric_constant": 9.88, "mean_born_charges_e": {"B": 2.35, "La": 3.94, "O": -1.87, "Si": 3.21}}, "run_times": ["r²SCAN+rVV10 relaxation, perturbation theory with a field and Allen–Feldman sums in our DFT code (99 atoms): 423 s on 16 vCPUs (AMD EPYC)."]}